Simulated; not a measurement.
{"formula": "CuPdF4", "space_group": "P2_1/c", "property": "effective masses", "method": {"name": "r²SCAN without spin–orbit coupling or phonons, as the bare bands' conductivity masses, averaged over each edge's carriers at 300 K", "program": "The DFT code and BoltzTraP2 26.3.1", "known_error": "We have no test on magnets or on bands as narrow as its electrons' and holes', whose masses depend strongly on the functional, and whose real carriers often hop as small polarons."}, "notes": ["The layers lie in the ab plane.", "A carrier's mass is the harmonic mean over directions.", "The distance to the next band is the least at one k-point, among the states within 0.1 eV of the edge.", "A density-of-states mass is that of one band with both spins which would hold as many carriers.", "The moments are held in their order, which a real crystal may have lost at 300 K. Another order, even of nearly the same energy, can halve or double a heavy mass.", "Coordinates of k are in the reciprocal axes of the conventional cell.", "The remaining notes are on the crystal's structure and ground state.", "r²SCAN can choose the wrong magnetic order, or give one to a crystal that really has none."], "caution": "Some of these results are doubtful; see the notes after them.", "structure": {"cell": {"a": 5.323, "b": 4.39, "c": 6.949, "beta": 105.1}, "sites": [["Cu", "2a", 0, 0, 0], ["Pd", "2d", 0.5, 0, 0.5], ["F", "4e", 0.1489, 0.1818, 0.3763], ["F", "4e", 0.3331, 0.6623, 0.6075]], "relaxed_in": "r²SCAN", "starting_structure": "a calculated one from the Open Quantum Materials Database"}, "values": {"electron_mass_mₑ": 3.1, "electron_masses_by_direction_mₑ": {"at 7° from [10−1]": 3.0, "along b": 3.0, "at 8° from [101]": 3.3}, "electron_mass_within_layers_mₑ": 3.0, "electron_density_of_states_mass_mₑ": 2.8, "effective_density_of_conduction_states_at_300_K_per_cm3": 1.2e+20, "conduction_bottom_at": "near k = (0.18, 0, 0.43)", "distance_to_the_next_conduction_band_of_its_spin_eV": 0.0, "distance_to_the_conduction_bottom_of_the_other_spin_eV": 0.67, "hole_mass_mₑ": 9.3, "hole_masses_by_direction_mₑ": {"at 10° from the normal to the ab plane": 6.5, "along b": 9.7, "at 10° from a": 15}, "hole_mass_within_layers_mₑ": 12, "hole_density_of_states_mass_mₑ": 6.1, "effective_density_of_valence_states_at_300_K_per_cm3": 3.8e+20, "valence_top_at": "Γ", "distance_to_the_next_valence_band_of_its_spin_eV": 0.0, "distance_to_the_valence_top_of_the_other_spin_eV": 0.03}, "ground_state": {"method": "r²SCAN", "program": "dft", "energy_above_hull_meV_per_atom": 57, "magnetic_order": "ferromagnetic", "kind_of_order_is_decided_in_this_method": false}, "notes_on_the_results": {"notes": ["The gap of these bands, 0.62 eV, is well under HSE06's, 2.73, but HSE06 can overstate the gaps of such compounds, so either may be the nearer.", "The remaining notes are on the crystal's structure and ground state.", "The magnetic order is undecided, since the lowest states are too close to rank with confidence.", "The gap depends on the order: in r²SCAN and on the same k-points, another state, with opposed spins and no net moment, has a gap that is 0.20 eV wider.", "Without a U, the gap in r²SCAN of a compound with moments on an open d shell can be several times too narrow."]}, "run_times": {"this_property": ["r²SCAN single point with band energies, 6 runs (12 atoms, 288 k-points, spin-polarised): from 17 s (bands at 1 k-point) to 34 s (bands at 320 k-points) on 16 vCPUs (AMD EPYC), summing to 2.4 min.", "BoltzTraP2, band interpolation and Boltzmann transport (12 atoms, 6 bands, 397 irreducible k-points): 8 s on 4 vCPUs (AMD EPYC).", "Together these used 38 vCPU-minutes."]}}